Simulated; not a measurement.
{"formula": "LaCuOSe", "space_group": "P4/nmm", "property": "vacancy", "of": {"defect": "La vacancy", "charge": 0}, "method": {"name": "r²SCAN supercell, relaxed in a fixed cell", "program": "dft", "known_error": "In 25 pure metals the vacancy's energy was 0.3 eV from the measured one on average and up to 1.1 eV off, and five vacancies other than O's in compounds with a gap were 0.2 to 1.1 eV too low; no alloy or metallic compound was checked, and of magnetic compounds only two oxides, whose O vacancies were 0.3 and 0.9 eV too high."}, "notes": ["It is in a supercell of 64 atoms that repeats every 11.5 Å.", "In the compound the chemical potential of La is at most its element's, and wherever it is lower, the vacancy costs less by as much.", "Only the neutral defect was calculated, though in a crystal with a gap a charged one may cost less.", "The remaining notes are on the crystal's structure and ground state.", "r²SCAN puts Cu's and Ag's filled d levels too high, so such a compound's gap is typically 0.6 to 1.1 eV too narrow, and can close."], "caution": "Some of these results are doubtful; see the notes after them.", "values": {"formation_energy_with_its_atom_put_in_its_element_eV": 8.41, "the_same_with_no_atom_moved_eV": 10.56, "element_as": "double hcp La (space group P6_3/mmc)", "change_of_net_moment_muB": null}, "structure": {"origin_choice": 2, "cell": {"a": 4.057, "c": 8.815}, "sites": [["La", "2c", 0.25, 0.25, 0.3596], ["Cu", "2a", 0.75, 0.25, 0], ["O", "2b", 0.75, 0.25, 0.5], ["Se", "2c", 0.25, 0.25, 0.8331]], "relaxed_in": "r²SCAN", "starting_structure": "a measured one from the Crystallography Open Database"}, "ground_state": {"method": "r²SCAN", "program": "dft", "energy_above_hull_meV_per_atom": 0, "magnetic_order": "none"}, "notes_on_the_results": {"notes": ["Relaxing moves the nearest atoms: 4 O by 0.25 Å outwards.", "It has no moment in this cell, where both spins share an odd number of electrons equally, though a lone vacancy would have at least one unpaired. The crystal's gap in r²SCAN is 1.84 eV, and the vacancy leaves 3.0 holes in the valence band or near it. Electrons or holes crowd the band of so small a cell, and an estimate of that, 0.26 eV, has been taken off the energy. Even so, the vacancy's energy can lie 0.5 eV from a lone one's.", "Many real oxides, nitrides and halides trap a hole on one or two anions beside a cation's vacancy, and a functional without exact exchange tends to spread it. So such a vacancy's empty levels may lie much deeper in the gap, and nothing here shows that it is a shallow acceptor.", "A learned potential (PET-OMat) gave DFT its first guess, and found no other low minimum by pushing the atoms around this vacancy. Two further starting structures for DFT had a new bond between two of the vacancy's anions, or one anion moved into the empty site. Those gave no clearly lower form. Also relaxed: the same site from a starting structure with bonded anions, 3.27 eV higher (its largest move is O's 0.70 Å and its shortest new contact is O–O at 1.49 Å)."]}, "run_times": {"this_property": ["The learned potential PET-OMat, relaxations of a supercell with a vacancy (63 atoms, 1 defect position): 29 s on 16 vCPUs (Intel Xeon).", "r²SCAN relaxation in a fixed cell, 4 runs (2×2×2 k-mesh): from 19 s (64 atoms, 4 steps) to 2.3 min (63 atoms, 13 steps) on 16 vCPUs (AMD EPYC), summing to 3.8 min.", "r²SCAN single point, 7 runs (63 atoms): from 27 s to 66 s (both of those: 2×2×2 k-mesh, spin-polarised) on 16 vCPUs (AMD EPYC), summing to 5.4 min.", "r²SCAN single point, 2 runs: 7 s (8 atoms, 128 k-points) and 42 s (63 atoms, 2×2×2 k-mesh) on 4 vCPUs (AMD EPYC).", "r²SCAN single point (8 atoms, 64 k-points): 8 s on 4 vCPUs (AMD EPYC).", "Together these used 2.6 vCPU-hours.", "Its runs, timed or not, include those on the perfect crystal, but not any shared ones behind its element's energy."]}}